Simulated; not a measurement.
{"formula": "YAg2SbS4", "space_group": "P2/m", "property": "phonon spectrum", "method": {"name": "harmonic phonons by finite displacements in r²SCAN", "program": "Our DFT code for the forces and phonopy 4.13 for the interpolation, with our own scripts for the force constants and sums", "known_error": "In our tests of r²SCAN, 11 of 136 crystals with a measured structure had an imaginary mode, and in 7 crystals whose lowest mode was at 20i to 73i cm⁻¹, VASP's lay within 9 cm⁻¹ of it."}, "notes": ["The force constants are from frozen waves at 8 distinct wavevectors, on a superlattice that is at least 7 Å across.", "The LO–TO splitting is from Born charges and ε∞ found by perturbation theory in our DFT code with r²SCAN.", "The zone's boundary is listed only where a wave doubles the cell.", "The dispersion's lines are in the reciprocal axes of the conventional cell, and run from Γ up to the wave that doubles the primitive cell. A point with * is interpolated, which is least sure for the lowest branches, and can make a real mode imaginary. At ζ = 0 the longitudinal modes have their shift for that direction. On a superlattice under 10 Å across, a low mode with * can be off by half or more, as one was in our test of HfVGe.", "A negative frequency is an imaginary one.", "Wavevectors q are in the reciprocal axes of the conventional cell.", "The values leave out spin–orbit coupling.", "The remaining notes are on the crystal's structure and ground state.", "r²SCAN puts Cu's and Ag's filled d levels too high, so such a compound's gap is typically 0.6 to 1.1 eV too narrow, and can close."], "caution": "Some of these results are doubtful; see the notes after them.", "values": {"has_imaginary_modes": true, "most_imaginary_frequency_cm-1": -111, "most_imaginary_at": "q = (0, 0, 1/2)", "highest_frequency_cm-1": 290, "optical_frequencies_at_gamma_cm-1": [-33, 33, 37, 46, 50, 59, 66, 83, 112, 119, 144, 185, 188, 192, 201, 203, 203, 233, 240, 243, 283], "frequencies_at_zone_boundary_cm-1": {"q = (0, 0, 1/2)": [-111, -67, 43, 45, 45, 46, 56, 61, 64, 66, 70, 109, 122, 129, 190, 201, 210, 211, 221, 222, 229, 238, 273, 290], "q = (1/2, 0, 0)": [-107, -21, 36, 36, 43, 51, 57, 58, 65, 74, 85, 85, 93, 145, 193, 202, 205, 207, 214, 223, 225, 231, 270, 285], "q = (1/2, 1/2, 0)": [-97, 30, 42, 44, 50, 60, 61, 68, 79, 90, 110, 119, 131, 154, 182, 205, 206, 213, 223, 225, 231, 233, 262, 279], "q = (0, 1/2, 1/2)": [-76, 40, 41, 49, 59, 62, 70, 77, 80, 84, 88, 98, 141, 144, 189, 204, 209, 214, 222, 225, 225, 240, 260, 281], "q = (1/2, 0, 1/2)": [-44, 28, 31, 37, 39, 46, 50, 77, 82, 87, 101, 106, 125, 132, 177, 193, 201, 201, 212, 225, 242, 247, 259, 269], "q = (0, 1/2, 0)": [-32, 33, 36, 47, 59, 63, 65, 81, 87, 105, 118, 135, 149, 163, 177, 178, 191, 201, 225, 229, 232, 248, 257, 279], "q = (1/2, 1/2, 1/2)": [-29, 31, 39, 44, 46, 59, 64, 72, 84, 94, 111, 122, 146, 176, 177, 182, 186, 194, 202, 232, 241, 249, 255, 288]}, "dispersion_cm-1": {"(ζ, 0, 0)": {"ζ = 0": [-33, 0, 0, 0, 37, 46, 46, 51, 65, 66, 96, 112, 119, 146, 185, 192, 199, 201, 203, 203, 239, 243, 271, 283], "ζ = 1/8*": [-49, -17, 9, 26, 39, 46, 50, 52, 64, 66, 95, 106, 113, 145, 188, 194, 200, 201, 205, 206, 237, 243, 271, 284], "ζ = 1/4*": [-78, -28, 20, 43, 46, 48, 50, 60, 61, 67, 94, 96, 100, 144, 193, 195, 202, 204, 210, 210, 232, 239, 271, 285], "ζ = 3/8*": [-99, -29, 30, 43, 45, 49, 58, 60, 64, 68, 88, 89, 93, 145, 194, 199, 204, 206, 213, 218, 227, 235, 271, 285], "ζ = 1/2": [-107, -21, 36, 36, 43, 51, 57, 58, 65, 74, 85, 85, 93, 145, 193, 202, 205, 207, 214, 223, 225, 231, 270, 285]}, "(0, ζ, 0)": {"ζ = 0": [0, 0, 0, 33, 37, 45, 50, 59, 65, 83, 85, 119, 144, 167, 185, 188, 192, 201, 203, 233, 240, 243, 269, 283], "ζ = 1/8*": [20, 23, 37, 42, 46, 50, 53, 58, 72, 83, 98, 120, 143, 177, 178, 188, 192, 205, 206, 230, 236, 237, 270, 280], "ζ = 1/4*": [26, 31, 39, 48, 55, 59, 63, 66, 81, 102, 119, 130, 135, 164, 183, 187, 206, 209, 210, 221, 227, 235, 266, 277], "ζ = 3/8*": [6, 34, 36, 47, 58, 65, 68, 73, 86, 109, 123, 126, 155, 155, 177, 182, 197, 203, 224, 226, 226, 243, 258, 278], "ζ = 1/2": [-32, 33, 36, 47, 59, 63, 65, 81, 87, 105, 118, 135, 149, 163, 177, 178, 191, 201, 225, 229, 232, 248, 257, 279]}, "(0, 0, ζ)": {"ζ = 0": [-33, 0, 0, 0, 37, 45, 46, 52, 59, 66, 88, 112, 144, 181, 185, 192, 201, 203, 203, 217, 234, 243, 275, 283], "ζ = 1/8*": [-51, 12, 15, 25, 37, 46, 46, 52, 61, 65, 85, 105, 142, 163, 193, 196, 201, 205, 206, 217, 233, 244, 275, 285], "ζ = 1/4*": [-81, -22, 26, 29, 40, 47, 50, 60, 64, 71, 78, 91, 131, 150, 192, 200, 205, 209, 210, 220, 231, 243, 274, 287], "ζ = 3/8*": [-103, -56, 36, 42, 44, 48, 50, 62, 65, 68, 77, 96, 122, 140, 191, 201, 209, 211, 216, 222, 229, 241, 273, 289], "ζ = 1/2": [-111, -67, 43, 45, 45, 46, 56, 61, 64, 66, 70, 109, 122, 129, 190, 201, 210, 211, 221, 222, 229, 238, 273, 290]}}, "density_of_states": {"bin_width_cm-1": 20, "percent_of_modes": [1, 8, 13, 12, 7, 5, 6, 4, 4, 7, 9, 10, 5, 5, 1], "percent_imaginary": 3.2}, "mean_frequency_cm-1": null, "zero_point_energy_meV_per_atom": null, "vibrational_entropy_J_per_K_mol_atoms": null, "isochoric_heat_capacity_J_per_K_mol_atoms": null}, "structure": {"cell": {"a": 6.645, "b": 3.972, "c": 6.937, "beta": 110.98}, "sites": [["Ag", "1a", 0, 0, 0], ["Ag", "1f", 0, 0.5, 0.5], ["Y", "1e", 0.5, 0.5, 0], ["Sb", "1g", 0.5, 0, 0.5], ["S", "2m", 0.259, 0, 0.7496], ["S", "2n", 0.2531, 0.5, 0.2466]], "relaxed_in": "r²SCAN", "starting_structure": "a calculated one from the Alexandria database"}, "ground_state": {"method": "r²SCAN", "program": "our DFT code", "energy_above_hull_meV_per_atom": 53, "magnetic_order": "none"}, "notes_on_the_results": {"notes": ["There are imaginary modes at 8 of the 8 wavevectors that were calculated. The lowest calculated mode is 111i cm⁻¹ at q = (0, 0, 1/2). It has 72% of its kinetic energy on S and 27% on Sb, and moves the atoms mostly along b. S moves furthest. So the crystal would distort at 0 K, unless zero-point motion prevents it. Heat can make such a structure stable, which harmonic phonons can't show.", "The optical frequencies at Γ are without the shift of the longitudinal modes, which takes none above the highest.", "The sums over the modes don't count as values, since they need every mode to be real. With every imaginary mode, which is 3.2% of all, taken as a real one of the same size, the sums over the zone give a mean frequency of 137 cm⁻¹, a zero-point energy of 25.5 meV per atom, and at 298 K an entropy of 41.5 and a heat capacity of 23.8 J/(K·mol of atoms)."]}, "run_times": {"this_property": ["Our DFT code, r²SCAN single point (8 atoms, 384 k-points): 30 s on 4 vCPUs (AMD EPYC).", "Our DFT code, r²SCAN single point, 77 runs: from 11 s to 46 s (both of those: 8 atoms, 384 k-points) on 16 vCPUs, summing to 30 min.", "Our DFT code, r²SCAN DFPT permittivity and Born charges with their ground state (8 atoms, 140 k-points, 576-point k-mesh for the density and further k-points of its own for the field's response): 72 s on 16 vCPUs (AMD EPYC).", "phonopy, phonon spectrum and thermal properties from given force constants (8 atoms): 2 s on 4 vCPUs (Intel Xeon).", "phonopy, phonon density of states from given force constants (8 atoms): 2 s on 4 vCPUs (Intel Xeon).", "phonopy, phonon dispersion from given force constants (8 atoms): 1 s on 4 vCPUs (Intel Xeon).", "Together these used 8.4 vCPU-hours."]}}